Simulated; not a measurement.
{"formula": "DyRhGe2", "space_group": "Immm", "property": "orbital make-up of the electronic states", "method": {"name": "r²SCAN, with Löwdin's projections of the states", "program": "our DFT code", "known_error": "In our tests on 61 crystals, our DFT code and VASP agreed within 0.05 eV on a centre and 1 point on a share nine times in ten, but another choice of orbitals often changes a share by 10 to 60% of itself, and typically moves a centre by 0.1 eV, or by 0.3 for an early metal's d and 0.7 for a metal's p."}, "notes": ["Our DFT code projects the states on free atoms' orbitals, made orthogonal by Löwdin's method, and our own script averages over energy, so counts and shares are approximate.", "A shell's centre is the mean energy of the middle 80% of its filled states, over all its element's atoms, and its marks are the means around their 10% and 90% points. Its count includes its share of the bonds, so a formally empty shell has one too.", "Energies are from the Fermi level, and states are counted down to −12 eV, or −17 for Dy 5d, Ge 4s and Ge 4p. A shell may have gaps between its marks, so its centre is a mean and needn't be a level. Weight in a distant band can pull a mark far out, and the centre too.", "Densities of states are of both spins, and are converged to about 5%, except beside narrow peaks and in dips. Those at the Fermi level are averaged over about 0.1 eV, so beside a steep edge they take in its tail.", "The rest of the states lies in shells that aren't named, such as most elements' outer s, or in no orbital, as between the atoms. Most metals' empty p shells aren't projected on, so their neighbours' counts and shares take in part of that weight.", "The d shell of Dy is wide enough to take in part of the neighbours' states, so its weight in the filled states and at the Fermi level can be too high.", "The remaining notes are on the crystal's structure and ground state.", "Dy is calculated as trivalent, with its 4f electrons held in the core, so their moment and levels are left out. Its PAW file is pslibrary's, regenerated with an added f projector that was set by agreement with VASP."], "caution": "The crystal's structure or ground state is in some doubt; see the notes after the results.", "structure": {"cell": {"a": 4.263, "b": 8.846, "c": 15.866}, "sites": [["Dy", "4g", 0, 0.2357, 0], ["Dy", "4i", 0, 0, 0.2061], ["Rh", "8l", 0, 0.2481, 0.3536], ["Ge", "4i", 0, 0, 0.4214], ["Ge", "4j", 0.5, 0, 0.0774], ["Ge", "8l", 0, 0.3464, 0.1982]], "relaxed_in": "r²SCAN", "starting_structure": "a calculated one from the Open Quantum Materials Database"}, "values": {"filled_shells": {"Dy 5d": {"electrons_per_atom": 2.1, "centre_eV": -2.76, "lower_mark_eV": -8.4, "upper_mark_eV": -0.5}, "Rh 4d": {"electrons_per_atom": 8.4, "centre_eV": -2.95, "lower_mark_eV": -4.9, "upper_mark_eV": -1.3}, "Ge 4s": {"electrons_per_atom": 1.4, "centre_eV": -8.9, "lower_mark_eV": -10.8, "upper_mark_eV": -4.1}, "Ge 4p": {"electrons_per_atom": 2.7, "centre_eV": -3.22, "lower_mark_eV": -6.7, "upper_mark_eV": -0.8}}, "states_at_the_fermi_level_per_eV_per_atom": 0.25, "mean_states_per_eV_per_atom_in_ranges_from_the_fermi_level": {"−1.5 to 0 eV": 0.56, "−0.3 to 0 eV": 0.3, "0 to 0.3 eV": 0.29, "0 to 1.5 eV": 0.29}, "shares_at_the_fermi_level_percent": {"Ge 4p": 33, "Dy 5d": 32, "Rh 4d": 26, "Ge 4s": 4, "the rest": 5}, "states_at_the_fermi_level_per_eV_per_atom_of_its_element": {"Dy 5d": 0.32, "Rh 4d": 0.26, "Ge 4s": 0.021, "Ge 4p": 0.16}}, "ground_state": {"method": "r²SCAN", "program": "our DFT code", "energy_above_hull_meV_per_atom": 0, "magnetic_order_without_4f_moments": "none"}, "notes_on_the_results": {"notes": ["Within 1.5 eV of the Fermi level the density of states, per eV and atom and averaged over about 0.1 eV, is highest (0.76) at −0.75 eV. Within 1.5 eV of the Fermi level it is lowest (0.24) at +1.25 eV.", "The remaining notes are on the crystal's structure and ground state.", "Learned potentials relaxed some other structures of this formula and put them higher, and DFT didn't calculate them, so one may still be lower."]}, "run_times": {"this_property": ["Our DFT code, r²SCAN single point with density of states (16 atoms, 9×9×9 k-mesh, 16×16×16 k-mesh for the density of states): 2.6 min on 16 vCPUs (AMD EPYC)."]}}